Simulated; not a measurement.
{"formula": "C7H8S", "space_group": "P2_1/c", "property": "spin–orbit splittings at the band edges", "method": {"name": "r²SCAN with spin–orbit coupling", "program": "dft", "known_error": "In our tests on 11 semiconductors with no atom heavier than tellurium, r²SCAN's split-off energies were typically 5% under the measured ones (in Carrier and Wei, arXiv:cond-mat/0403409), while its gaps are usually too narrow, and its spin splittings have had only one test against measurement (Sakano et al., arXiv:1205.3005)."}, "notes": ["The bands, and so the gap, were made self-consistent with spin–orbit coupling, with no atom moved.", "The crystal has an inversion, which with time reversal keeps every level twofold, so no band's spins are split.", "Coordinates of k are in the reciprocal axes of the conventional cell.", "The remaining notes are on the crystal's structure and ground state.", "In a crystal of molecules, the gap in r²SCAN+rVV10 was typically 35 to 45% narrower than by G₀W₀ in our tests."], "values": {"r²SCAN_gap_without_the_coupling_eV": 3.89, "r²SCAN_gap_with_the_coupling_eV": 3.89, "valence_top_at": "near k = (0.48, 0, −0.5)", "conduction_bottom_at": "Γ", "valence_spin_splitting_meV": 0, "valence_spin_splitting_coefficient_α_eV_Å": 0, "conduction_spin_splitting_meV": 0, "conduction_spin_splitting_coefficient_α_eV_Å": 0}, "structure": {"cell": {"a": 5.405, "b": 14.42, "c": 8.755, "beta": 116.89}, "sites": [["C", "4e", 0.0327, 0.1149, 0.412], ["C", "4e", 0.0623, 0.1803, 0.1675], ["C", "4e", 0.1798, 0.164, 0.3426], ["C", "4e", 0.2043, 0.648, 0.4405], ["C", "4e", 0.2341, 0.5838, 0.1939], ["C", "4e", 0.3292, 0.6616, 0.6305], ["C", "4e", 0.3522, 0.6006, 0.3693], ["H", "4e", 0.1244, 0.1015, 0.5483], ["H", "4e", 0.1782, 0.2169, 0.1125], ["H", "4e", 0.1838, 0.5099, 0.6733], ["H", "4e", 0.3049, 0.733, 0.6635], ["H", "4e", 0.3505, 0.5472, 0.1391], ["H", "4e", 0.3879, 0.1883, 0.4258], ["H", "4e", 0.4386, 0.0771, 0.0471], ["H", "4e", 0.4501, 0.1448, 0.8099], ["S", "4e", 0.1574, 0.5938, 0.732]], "relaxed_in": "r²SCAN+rVV10", "starting_structure": "a measured one from the Crystallography Open Database"}, "ground_state": {"method": "r²SCAN+rVV10", "program": "dft", "energy_above_hull_meV_per_atom": 123, "magnetic_order": "none"}, "notes_on_the_results": {"notes": ["Without the coupling, neither edge is a threefold level that lies clear of the other bands, so no split-off energy is given.", "The remaining notes are on the crystal's structure and ground state.", "Its volume ends 6% smaller than in the measured structure from which it began. The calculation leaves out thermal and zero-point expansion."]}, "run_times": {"this_property": ["r²SCAN single point, 2 runs (64 atoms): 7 s (24 k-points) and 15 s (72 k-points) on 16 vCPUs (AMD EPYC).", "r²SCAN single point with band energies, 3 runs (64 atoms, 24 k-points): from 8 s (bands at 14 k-points) to 21 s (bands at 86 k-points) on 16 vCPUs (AMD EPYC), summing to 38 s.", "r²SCAN+SOC single point with band energies (64 atoms, 24 k-points, with a search for the band edges over many further k-points): 18 s on 16 vCPUs (AMD EPYC).", "Together these used 21 vCPU-minutes."]}}